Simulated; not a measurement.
{"formula": "NaLaFeWO6", "space_group": "P2_1", "property": "magnetic ground state among collinear orders", "method": {"name": "r²SCAN+U (U = 2.5 eV on Fe and 3 eV on W)", "program": "dft", "known_error": "On oxides and halides with a U in our tests, it told rightly whether a magnet has a net moment or is an antiferromagnet in 158 of 184, missed measured ordered moments by 0.3 μB on average, and gave an order to 10 of 11 that really have none. Its competing phases and elements may have used one too. Put on one zero, their energies agreed within 0.13 meV per atom in nine of ten, but about one magnetic run in fifty ended in another state."}, "notes": ["The moments are spins alone, and a site's is that within a sphere whose radius is about 0.4 of its atom's shortest bond.", "A label such as O3 counts that element's sites, in the structure's order.", "The values with spin–orbit coupling rest on a further run, with no atom moved and the spins started along c. All the others leave it out.", "In our tests on oxides, the gap in r²SCAN with a U missed measured ones by 0.5 eV on average, and was about as often too wide as too narrow.", "With spin–orbit coupling a gap in r²SCAN+U is usually too narrow, so it needn't be nearer the real one than the gap without."], "caution": "Some of these results are doubtful; see the notes after them.", "structure": {"cell": {"a": 5.594, "b": 5.629, "c": 7.818, "beta": 90.08}, "sites": [["Na", "2a", 0.2411, 0, 0.4997], ["La", "2a", 0.2555, 0.9378, -0.0006], ["Fe", "2a", 0.2506, 0.47, 0.2545], ["W", "2a", 0.2489, 0.4728, 0.7312], ["O", "2a", 0.0198, 0.777, 0.2804], ["O", "2a", 0.0629, 0.7508, 0.718], ["O", "2a", 0.1717, 0.4879, 0.9963], ["O", "2a", 0.3349, 0.4523, 0.507], ["O", "2a", 0.4556, 0.2117, 0.8018], ["O", "2a", 0.485, 0.1786, 0.1981]], "relaxed_in": "r²SCAN+U (U = 2.5 eV on Fe and 3 eV on W)", "starting_structure": "a calculated one from the Materials Project"}, "values": {"magnetic_order": "antiferromagnetic", "kind_of_order_is_decided_in_this_method": true, "net_moment_μB_per_formula_unit": 0.0, "site_moments_μB": {"Fe": [3.42, -3.42], "O3": [0.05, -0.05]}, "with_spin_orbit": {"sizes_of_spin_moments_μB": {"Fe": 3.42}}, "without_it_on_the_same_k_points": {"sizes_of_spin_moments_μB": {"Fe": 3.42}}, "list_of_orders": [{"order": "the ground state's order (spins opposed in half of the Fe–Fe pairs at 5.52 Å, all at 5.59 Å and 1/3 at 5.62 Å)", "energy_meV_per_magnetic_atom": -5.5}, {"order": "spins opposed in half of the Fe–Fe pairs at 5.52 Å, none at 5.59 Å and 2/3 at 5.62 Å", "energy_meV_per_magnetic_atom": -3.8}, {"order": "spins opposed in all of the Fe–Fe pairs at 5.52 Å, none at 5.59 Å and none at 5.62 Å", "energy_meV_per_magnetic_atom": -3.6}, {"order": "spins opposed in all of the Fe–Fe pairs at 5.52 Å, none at 5.59 Å and 2/3 at 5.62 Å", "energy_meV_per_magnetic_atom": -2.8}, {"order": "parallel spins", "energy_meV_per_magnetic_atom": 0}]}, "ground_state": {"method": "r²SCAN+U", "program": "dft", "energy_above_hull_meV_per_atom": 0}, "notes_on_the_results": {"notes": ["By their coarse meshes of k-points, the list's energies can be several meV off.", "The lowest calculated mixture of competing phases rests on the fitted energy of Fe, with which that metal's compounds are usually off by 0.1 eV for each of its atoms, and seldom by over 0.3. Alloys and other metal-rich compounds of Fe are left out in r²SCAN+U, and one of them might lower the mixture.", "Spins are opposed in half of the Fe–Fe pairs at 5.52 Å and in all at 5.59 Å. The spins form alternating (101) layers, 4.5 Å apart.", "This is the lowest state found from 11 collinear starts. The list's distances and energies, per Fe, are from rougher runs with fewer k-points, on the structure relaxed from parallel spins. With the full k-points, and relaxed only where that promised a gain, this state lies 5.5 meV per Fe below parallel spins. Relaxing this order promised next to no gain, so its structure is the one to which the parallel start relaxed. The list leaves out further states, from −1.9 up.", "The electrons with a U may settle in several states, and this is the lowest that a search found in this cell.", "The ground state's band edges weren't searched for again with spin–orbit coupling, so its gap with that may be too wide."]}}